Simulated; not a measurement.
{"formula": "Bi3GaS6", "space_group": "Cmc2_1", "property": "point defect", "of": {"defect": "Mg on Ga's site"}, "method": {"name": "r²SCAN+rVV10 supercell at one k-point, searched from several starting structures in PBEsol, corrected for its size, and set against HSE06's band edges", "program": "VASP 6.6.1, with our DFT code for the band edges and the permittivity, and pydefect 0.10.1 for the correction", "known_error": "Twenty-four acceptors' levels were 0.26 eV from measured ones on average, and mostly too deep; formation energies were 0.5 eV off for Schottky and Frenkel pairs, nearly all in halides, and a like calculation of neutral oxygen vacancies was 0.8 eV off."}, "notes": ["Charges from +1 to −1 were calculated, in a supercell of 60 atoms whose images lie 10.9 Å apart. There, at one mean-value k-point, away from Γ, VASP relaxed ten defect structures with PBEsol, and then, with r²SCAN+rVV10, the best at each charge that the defect held. A relaxation stops, often at its first step in the second functional, once it is predicted to gain under 4 meV more in the first or 8 meV in the second, and that gain is counted. One that runs out of steps may have up to 50 meV left. The size correction (after Kumagai and Oba) uses a static permittivity of 40 to 90 by axis.", "This Mg has no valence electron left to give once the defect's charge is −1, so at +1 the further holes are on the host's atoms. Only the nearest neighbours are listed, so longer bonds may be left out.", "The remaining notes are on the crystal's structure and ground state.", "Without spin–orbit coupling, the gap in r²SCAN+rVV10 of a compound of Pb, Bi or Po can be far wider than the real one, as it is in PbTe and Bi₂Te₃.", "With spin–orbit coupling a gap in r²SCAN+rVV10 is usually too narrow, so it needn't be nearer the real one than the gap without."], "caution": "Some of these results are doubtful; see the notes after them.", "structure": {"cell": {"a": 10.984, "b": 13.597, "c": 6.538}, "sites": [["Bi", "4a", 0, 0.1019, 0], ["Bi", "8b", 0.1861, 0.3959, 0.0706], ["Ga", "4a", 0, 0.3022, 0.6146], ["S", "4a", 0, 0.2798, 0.2744], ["S", "4a", 0, 0.4553, 0.7572], ["S", "8b", 0.1608, 0.028, 0.2877], ["S", "8b", 0.1639, 0.2353, 0.7826]], "relaxed_in": "r²SCAN+rVV10", "starting_structure": "a calculated one from the Alexandria database"}, "values": {"host_band_gap_eV": 2.14, "stable_charges": [1, -1], "transition_levels": [{"charges": "+1/-1", "above_valence_band_eV": 0.87, "below_conduction_band_eV": 1.27}], "formation_energy_with_fermi_level_at_valence_band_top_eV": {"+1": 0.16, "-1": 1.9}, "formation_energy_with_fermi_level_in_mid_gap_eV": 0.83, "growth_for_these_energies": {"favours_the_defect": "most", "chemical_potentials_from_elements_at_0_K_eV": {"Mg": -3.54, "Ga": -2.04}, "in_equilibrium_with": ["the phases into which the crystal would decompose, in its place", "elemental S", "solid Ga₂S₃ from the Materials Project", "solid MgGa₂S₄ from the Materials Project"]}}, "ground_state": {"method": "r²SCAN+rVV10", "program": "our DFT code", "energy_above_hull_meV_per_atom": 34, "magnetic_order": "none"}, "notes_on_the_results": {"notes": ["Aligned by the mean electrostatic potential, HSE06's valence-band top lies 0.29 eV below r²SCAN+rVV10's, and its conduction-band bottom 0.14 eV above r²SCAN+rVV10's, whose gap is 1.71 eV with the supercell's settings. These values leave out spin–orbit coupling, which narrows the ground state's gap by 0.51 eV. Unless it is said below, a deep level stays put while those edges move, so its depth changes by that edge's shift.", "The level (+1/−1) takes more than one electron at once (negative U), and there the charge 0 lies 0.87 eV higher by a hydrogen-like estimate.", "At a charge of −1, it has 4 S at 2.37 to 2.42 Å, where Ga had 4 S at 2.24 to 2.30 Å. At a charge of +1, it has 4 S at 2.41 to 2.44 Å, where Ga had 4 S at 2.24 to 2.30 Å, and two S have formed a bond of 2.11 Å.", "These energies put the crystal 34 meV per atom above its competing phases of other formulas, so it is taken as level with them, which narrows the chemical potentials' range or fixes them.", "With the Fermi level less than 0.24 eV below the conduction-band bottom its energy is below zero, so it would form until it had pushed the Fermi level back."]}, "run_times": {"this_property": ["Our DFT code, r²SCAN single point, 2 runs (20 atoms): 16 s (24 k-points) and 53 s (90 k-points) on 4 vCPUs (AMD EPYC).", "Our DFT code, r²SCAN single point with band energies, 2 runs (20 atoms, 24 k-points): 20 s (bands at 36 k-points) and 21 s (bands at 50 k-points) on 16 vCPUs (AMD EPYC).", "Our DFT code, r²SCAN single point with band energies (20 atoms, 24 k-points, bands at 7 k-points): 23 s on 4 vCPUs (AMD EPYC).", "Our DFT code, HSE06 single point with band energies (20 atoms, 36 k-points, bands at 6 k-points): 2.6 min on 32 vCPUs (Intel Xeon).", "Our DFT code, r²SCAN single point with band energies (20 atoms, 54 k-points, bands at 4 k-points): 37 s on 4 vCPUs (Intel Xeon).", "Our DFT code, r²SCAN DFPT Γ-point phonons, permittivity and Born charges with their ground state (20 atoms, 36 k-points, further k-points of its own for the field's response): 2.5 min on 16 vCPUs (Intel Xeon).", "Our DFT code, r²SCAN DFPT Γ-point phonons with their ground state (20 atoms, 120 k-points): 8.0 min on 16 vCPUs (Intel Xeon).", "pydefect, finite-size charge corrections, 12 runs: 2 to 3 s each on 4 vCPUs, summing to 27 s.", "Its runs, timed or not, include those on the perfect crystal, and any on an element, but not those behind its hull of competing phases."]}}